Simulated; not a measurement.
{"conductor": "RhAl (CsCl type)", "space_group": "Pm-3m (221)", "shape": "a free-standing (110) film", "atoms_in_the_bare_cut's_repeat": "Al5Rh5", "cover_on_the_upper_face": "Cl", "nominal_thickness_nm_at_r²SCAN's_lattice": 1.05, "series": ["The (110) films of RhAl (CsCl type), with Cl on the upper face", "Covers on the 1.05 nm (110) film of RhAl (CsCl type)"], "about": "The ballistic conductance counts the channels that are open along the current, with the atoms at rest. It's the most that this perfect periodic structure could pass, with ideal contacts, and isn't a resistivity: a real line conducts far less once it's longer than a mean free path, and roughness can scatter its surface's states most.", "method": "Plane-wave PAW DFT in VASP, in r²SCAN, PBEsol and RPBE, at 450 eV, with the datasets Al, Cl and Rh_pv, about 13 Å of vacuum and no dipole correction. The structure is r²SCAN's, and in PBEsol and RPBE it's scaled evenly to that method's own bulk volume, without being relaxed again. The self-consistent run, which gives the work function, has a Gaussian smearing of 0.06 eV, and k-points that span 60 Å or more. In its fixed potential we took the bands and their slopes at 557 k-points in r²SCAN, on a mesh that is 2 times as fine near the Fermi level. Our own script then continued each level linearly across its cell of that mesh, found the chemical potential at 300 K, and averaged the number of open channels over the electrons' energies. The bulk's values are calculated likewise, along the same direction. The nominal thickness is that of a layer that holds the conductor's atoms at the bulk's mean volume for an atom. The adsorption energy is over the bare film and half of a molecule of Cl2, at 0 K and with no zero-point energy, so a negative one binds. 1 fΩ m² is 10⁻¹⁵ Ω m², and one quantum is 77.5 µS.", "structure_found_by": "It's a flat cut through the crystal. It keeps r²SCAN's bulk lattice along its plane, in the shortest repeat. PBEsol relaxed all its atoms, both as cut and from a shaken start with no symmetry. The shaken one ended no lower, to within 5 meV, so r²SCAN then relaxed the other. Longer repeats and other packings weren't searched, so it needn't be the lowest form, and a real film might reconstruct or break up. One Cl atom in each repeat was then set on the upper face at 6 places in turn, and the whole film was shaken and relaxed in PBEsol. Those ended up to 0.56 eV apart, and r²SCAN relaxed the lowest, in any symmetry that it nearly had and that cost it no energy. Other coverages, other orders and starts beneath the face weren't tried. The cover has one atom in each repeat of the bare film, or 8.0 per nm². It's perfectly ordered, so it changes the bands but scatters nothing. Its atoms lie 3.0 Å apart, in rows that are 4.2 Å apart and run at 0° to [001] and 90° to [1-10]. r²SCAN's relaxation has 0.1 eV of smearing, and k-points that span 40 Å or more. With those it also tried a start with parallel moments and one with mixed signs. No moment of 0.1 μB stayed that lowers the cell by 3 meV, so the final runs start with no spin.", "tests": "Our sums gave free electrons' exact conductance within 1% in one, two and three dimensions, but they can miscount at a node or a small gap, usually upwards, unless the mesh there is very fine. Several metals' bulk conductances are within about 1% of those that a second code, our DFT code, gave by another method, and CoSi's and CuAl2's within 3%. A finer mesh moved most tested bulks' by at most about 1%. In seven films, of Cu, Ru, Mo, NiAl, MoP, CoSi and NbAs, a cutoff of 600 eV, 5 Å more vacuum, denser k-points or a finer mesh for the bands moved r²SCAN's conductance by at most 1.1%, its excess energy by 0.4% and its work function by 0.03 eV (0.7%). ", "lab_check": "The conductance hasn't been checked against measurements. The work functions missed our check, on 24 clean faces of ten elements, in films of 1.5 nm or more, against Derry, Kern and Worth's recommended values (as arXiv:1902.07811 quotes them). On average r²SCAN's were 0.28 eV (5.9%) off, PBEsol's 0.20 eV (4.2%) and RPBE's 0.41 eV (8.7%), mostly too low, where our mark was 5%. Their changes between faces were 38 to 43% off, against a mark of 35%, though about 89% had the right sign.", "results": {"r²SCAN": {"ballistic_conductance_along": {"[001]": {"in_quanta_of_2e2_over_h_per_nm_of_width": 7.92, "per_area_of_the_cross_section_per_fOhm_m2": 0.583, "the_bulk's_per_fOhm_m2": 0.469, "over_the_bulk's": 1.24, "over_the_bare_film's": 0.877, "quanta_with_the_chemical_potential_shifted_by_eV": {"-0.2": 8.72, "-0.1": 8.11, "+0.1": 7.72, "+0.2": 7.22}, "conductivity_over_the_bulk's_if_all_states_had_one_lifetime": 0.996}, "[1-10]": {"in_quanta_of_2e2_over_h_per_nm_of_width": 4.71, "per_area_of_the_cross_section_per_fOhm_m2": 0.346, "the_bulk's_per_fOhm_m2": 0.412, "over_the_bulk's": 0.842, "over_the_bare_film's": 0.894, "quanta_with_the_chemical_potential_shifted_by_eV": {"-0.2": 5.35, "-0.1": 5.18, "+0.1": 4.46, "+0.2": 4.3}, "conductivity_over_the_bulk's_if_all_states_had_one_lifetime": 0.565}}, "density_of_states_at_the_chemical_potential_per_eV_and_atom_of_the_conductor": 0.282, "the_bulk's_density_of_states": 0.217, "mean_of_the_two_faces'_work_functions_eV": 5.05, "adsorption_energy_eV_per_atom": -1.83}, "PBEsol": {"lengths_scaled_by": 0.9982, "ballistic_conductance_along": {"[001]": {"in_quanta_of_2e2_over_h_per_nm_of_width": 8.0, "per_area_of_the_cross_section_per_fOhm_m2": 0.59, "the_bulk's_per_fOhm_m2": 0.482, "over_the_bulk's": 1.22, "over_the_bare_film's": 0.876, "quanta_with_the_chemical_potential_shifted_by_eV": {"-0.2": 9.23, "-0.1": 8.46, "+0.1": 7.72, "+0.2": 7.09}, "conductivity_over_the_bulk's_if_all_states_had_one_lifetime": 0.941}, "[1-10]": {"in_quanta_of_2e2_over_h_per_nm_of_width": 4.56, "per_area_of_the_cross_section_per_fOhm_m2": 0.336, "the_bulk's_per_fOhm_m2": 0.423, "over_the_bulk's": 0.795, "over_the_bare_film's": 0.865, "quanta_with_the_chemical_potential_shifted_by_eV": {"-0.2": 5.13, "-0.1": 5.01, "+0.1": 4.51, "+0.2": 4.37}, "conductivity_over_the_bulk's_if_all_states_had_one_lifetime": 0.515}}, "density_of_states_at_the_chemical_potential_per_eV_and_atom_of_the_conductor": 0.301, "the_bulk's_density_of_states": 0.233, "mean_of_the_two_faces'_work_functions_eV": 5.02, "adsorption_energy_eV_per_atom": -1.81}, "RPBE": {"lengths_scaled_by": 1.0138, "ballistic_conductance_along": {"[001]": {"in_quanta_of_2e2_over_h_per_nm_of_width": 7.88, "per_area_of_the_cross_section_per_fOhm_m2": 0.572, "the_bulk's_per_fOhm_m2": 0.479, "over_the_bulk's": 1.19, "over_the_bare_film's": 0.875, "quanta_with_the_chemical_potential_shifted_by_eV": {"-0.2": 8.77, "-0.1": 8.18, "+0.1": 7.57, "+0.2": 6.74}, "conductivity_over_the_bulk's_if_all_states_had_one_lifetime": 0.898}, "[1-10]": {"in_quanta_of_2e2_over_h_per_nm_of_width": 4.56, "per_area_of_the_cross_section_per_fOhm_m2": 0.331, "the_bulk's_per_fOhm_m2": 0.42, "over_the_bulk's": 0.788, "over_the_bare_film's": 0.864, "quanta_with_the_chemical_potential_shifted_by_eV": {"-0.2": 5.17, "-0.1": 5.08, "+0.1": 4.47, "+0.2": 4.31}, "conductivity_over_the_bulk's_if_all_states_had_one_lifetime": 0.519}}, "density_of_states_at_the_chemical_potential_per_eV_and_atom_of_the_conductor": 0.325, "the_bulk's_density_of_states": 0.254, "mean_of_the_two_faces'_work_functions_eV": 4.9, "adsorption_energy_eV_per_atom": -1.41}}, "agreement_on_the_conductance_per_area": {"[001]": {"range_across_methods_as_percent_of_their_mean": 3, "it_is": "above the bulk's in every method"}, "[1-10]": {"range_across_methods_as_percent_of_their_mean": 5, "it_is": "below the bulk's in every method"}}, "inside_the_film": {"about": "In r²SCAN. The shares of the conductance along [001] weigh each state by its projections on the atoms' spheres, which favour d orbitals.", "layers": 5, "spacings_of_the_top_layers_in_the_bulk_and_here_A": [[2.105, 2.13], [2.105, 2.09], [2.105, 2.101]], "the_cover": {"atoms_per_nm2": 8.0, "height_over_the_conductor's_highest_atom_A": 1.77, "bonds_within_1.25_times_its_shortest_A": {"Al": [2.44, 2.44], "Rh": [2.5]}, "percent_of_the_conductance": 2.9}, "percent_of_the_conductance_by_layer_from_the_top": [["AlRh", 21.7], ["AlRh", 17.4], ["AlRh", 12.7], ["AlRh", 16.4], ["AlRh", 28.9]]}, "structure_in_r²SCAN": {"repeat_A": [[2.9774, 0.0, 0.0], [0.0, 4.2107, 0.0]], "currents'_directions": {"[001]": [1.0, 0.0, 0.0], "[1-10]": [0.0, 1.0, 0.0]}, "atoms_A": [["Al", 1.626, 2.226, 7.437], ["Rh", 0.137, 0.123, 7.581], ["Al", 1.626, 0.115, 9.573], ["Rh", 0.137, 2.224, 9.638], ["Al", 1.626, 2.207, 11.722], ["Rh", 0.137, 0.107, 11.691], ["Al", 1.626, 0.091, 13.799], ["Rh", 0.137, 2.196, 13.794], ["Al", 1.626, 2.105, 16.088], ["Rh", 0.137, -0.054, 15.766], ["Cl", 0.137, 1.321, 17.855]]}, "notes_on_the_results": {"doubts": ["Cl atoms this close in their rows probably repel one another, so they bind more weakly than in a sparser cover, and their overlap may be much of the change in conductance."]}, "run_times": ["r²SCAN relaxation of a bulk crystal, in VASP, 2 runs (2 atoms): 19 to 41 s each on 16 vCPUs (AMD EPYC, Intel Xeon).", "r²SCAN bands of a bulk crystal, in VASP (2 atoms): 330 s on 16 vCPUs (AMD EPYC).", "PBEsol relaxation of a bulk crystal, in VASP, 2 runs (2 atoms): 8 to 13 s each on 16 vCPUs (AMD EPYC).", "PBEsol bands of a bulk crystal, in VASP (2 atoms): 99 s on 16 vCPUs (AMD EPYC).", "RPBE relaxation of a bulk crystal, in VASP, 2 runs (2 atoms): 7 to 17 s each on 16 vCPUs (Intel Xeon).", "RPBE bands of a bulk crystal, in VASP (2 atoms): 109 s on 16 vCPUs (AMD EPYC).", "PBEsol relaxation of a film, in VASP, 9 runs (10 to 11 atoms): 60 to 1,147 s each on 16 vCPUs (AMD EPYC, Intel Xeon).", "r²SCAN relaxation of a film, in VASP, 2 runs (10 to 11 atoms): 324 to 692 s each on 16 vCPUs (AMD EPYC).", "r²SCAN single point of a film, in VASP, 5 runs (10 to 11 atoms): 171 to 861 s each on 16 vCPUs (AMD EPYC, Intel Xeon).", "r²SCAN bands of a film, in VASP, 2 runs (10 to 11 atoms): 1,521 to 4,560 s each on 16 vCPUs (AMD EPYC).", "r²SCAN single point of a bulk crystal, in VASP (2 atoms): 133 s on 16 vCPUs (Intel Xeon).", "PBEsol bands of a film, in VASP, 2 runs (10 to 11 atoms): 560 to 1,071 s each on 16 vCPUs (AMD EPYC).", "PBEsol single point of a bulk crystal, in VASP (2 atoms): 116 s on 16 vCPUs (Intel Xeon).", "RPBE bands of a film, in VASP, 2 runs (10 to 11 atoms): 471 to 1,038 s each on 16 vCPUs (AMD EPYC, Intel Xeon).", "RPBE single point of a bulk crystal, in VASP (2 atoms): 53 s on 16 vCPUs (Intel Xeon).", "PBEsol relaxation of a film, in VASP, which ended unfinished, 3 runs (11 atoms): 1,240 to 1,396 s each on 16 vCPUs (AMD EPYC).", "r²SCAN relaxation of a molecule, in VASP, 2 runs (2 atoms): 20 to 36 s each on 16 vCPUs (Intel Xeon).", "r²SCAN single point of a molecule, in VASP (2 atoms): 18 s on 16 vCPUs (AMD EPYC).", "PBEsol single point of a film, in VASP (10 atoms): 162 s on 16 vCPUs (AMD EPYC).", "PBEsol relaxation of a molecule, in VASP, 2 runs (2 atoms): 10 to 11 s each on 16 vCPUs (Intel Xeon).", "PBEsol single point of a molecule, in VASP (2 atoms): 6 s on 16 vCPUs (Intel Xeon).", "RPBE single point of a film, in VASP (10 atoms): 208 s on 16 vCPUs (Intel Xeon).", "RPBE relaxation of a molecule, in VASP, 2 runs (2 atoms): 8 to 14 s each on 16 vCPUs (AMD EPYC).", "RPBE single point of a molecule, in VASP (2 atoms): 9 s on 16 vCPUs (AMD EPYC)."]}